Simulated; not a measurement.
{"formula": "K2ScHBr6", "space_group": "P-1", "property": "relaxed structure and formation energy", "method": {"name": "r²SCAN+rVV10", "program": "dft"}, "notes": ["The hull is built from a list of measured and predicted phases of these elements, in the same method. Most of those were relaxed by a learned potential and then loosely by DFT, which in a few left the potential's cell as it was.", "In our tests the cohesive energies of 22 transition metals missed by 0.4 eV per atom on average, and a compound carries its elements' errors in proportion.", "A label such as Br1 counts that element's sites, in the structure's order.", "Our list of phases has no other structure of this formula, so none was compared.", "The gap of a halide in r²SCAN+rVV10 is typically 25 to 35% too narrow, by our tests."], "caution": "Some of these results are doubtful; see the notes after them.", "values": {"formation_energy_eV_per_atom": -1.605, "energy_above_hull_meV_per_atom": 42, "cohesive_energy_eV_per_atom": 3.33, "band_gap_eV": 3.51, "gap_is_direct": false, "least_direct_gap_eV": 3.56, "density_g_per_cm3": 3.32, "volume_Å3_per_atom": 30.19, "magnetic_order": "none", "dimensions_of_bonding": 3, "is_polar": false, "nearest_neighbours_Å": {"H–Br": 1.71, "Sc–Br": 2.59, "K–Br": 3.23}, "neighbours": {"K": "7 Br at 3.23 to 3.62 Å [1 more Br at 4.09 Å]", "Sc": "6 Br (2 at 2.59, 2 at 2.65 and 2 at 2.72 Å) [ScBr₆ octahedron]", "H": "2 Br at 1.71 Å (180° apart)", "Br1": "1 H at 1.71 Å, 1 Sc at 2.72 Å and 2 K at 3.35 and 3.53 Å", "Br2": "1 Sc at 2.65 Å and 3 K (1 at 3.29, 1 at 3.40 and 1 at 3.62 Å)", "Br3": "1 Sc at 2.59 Å and 2 K at 3.23 and 3.24 Å"}, "lowest_mixture_of_other_formulas": [{"formula": "K3ScBr6", "space_group": "P2_1/c", "share_of_atoms": 0.667, "formation_energy_eV_per_atom": -2.0, "structure_is_by_analogy": true}, {"formula": "HBr", "space_group": "Cmc2_1", "share_of_atoms": 0.2, "formation_energy_eV_per_atom": -0.264, "structure_is_from": "the Materials Project"}, {"formula": "ScBr3", "space_group": "R-3", "share_of_atoms": 0.133, "formation_energy_eV_per_atom": -1.954, "structure_is_by_analogy": true}], "energy_above_that_mixture_meV_per_atom": 42}, "structure": {"cell": {"a": 6.491, "b": 7.612, "c": 7.876, "alpha": 126.62, "beta": 90.72, "gamma": 101.41}, "sites": [["K", "2i", 0.2029, 0.3638, 0.7331], ["Sc", "1a", 0, 0, 0], ["H", "1g", 0, 0.5, 0.5], ["Br", "2i", 0.1925, 0.7498, 0.6559], ["Br", "2i", 0.2174, 0.919, 0.2226], ["Br", "2i", 0.303, 0.3533, 0.1292]], "relaxed_in": "r²SCAN+rVV10", "before_relaxation": {"source": "a calculated one from the Alexandria database", "space_group": "P-1", "cell": {"a": 7.417, "b": 7.684, "c": 7.737, "alpha": 115.87, "beta": 106.35, "gamma": 104.06}, "sites": [["K", "2i", 0.3854, 0.2067, 0.6927], ["Sc", "1a", 0, 0, 0], ["H", "1g", 0, 0.5, 0.5], ["Br", "2i", 0.0192, 0.7558, 0.6114], ["Br", "2i", 0.1652, 0.8216, 0.1801], ["Br", "2i", 0.3726, 0.288, 0.1429]]}}, "notes_on_the_results": {"notes": ["DFT reaches this structure both by itself and after a learned potential has taken the relaxation's first steps. No distortion of lower symmetry was looked for, except any that an order of spins or orbitals brings, so the crystal may be unstable against one.", "The crystal's relaxation moved far from the starting structure.", "The formation energy is relative to bcc K, hcp Sc (ferromagnetic in r²SCAN+rVV10, unlike the real metal; the moments lower that metal by about 40 meV per Sc atom), H₂ molecules and solid Br₂.", "No moments survive from a start with parallel spins.", "The band gap is indirect, from a point near k = (0.32, 0.09, −0.45) to Γ. The least direct gap lies at Γ. Here k is in the reciprocal axes of the conventional cell."], "on_the_method": {"known_error": "On compounds with a large volume per atom in our tests, it missed measured formation enthalpies by 0.06 eV per atom and volumes by 1.7% on average. Its competing phases and elements may have used any of our builds. Put on one zero, their energies agreed within 0.13 meV per atom in nine of ten, but about one magnetic run in fifty ended in another state."}}, "run_times": {"relaxation_and_ground_state": ["The learned potential PET-MAD, first guess at the structure, which DFT may not use (10 atoms): 12 s on 4 vCPUs (Intel Xeon).", "r²SCAN+rVV10 single point, 2 runs (10 atoms): 4 s (36 k-points, spin-polarised) and 6 s (144 k-points) on 16 vCPUs.", "r²SCAN+rVV10 single point (10 atoms, 3×3×3 k-mesh, spin-polarised): 16 s on 4 vCPUs (Intel Xeon).", "r²SCAN+rVV10 relaxation, 4 runs (10 atoms): from 3 s (36 k-points, 2 steps) to 10 s (3×3×3 k-mesh, 13 steps) on 16 vCPUs, summing to 27 s.", "r²SCAN+rVV10 single point with band energies, 2 runs (10 atoms, 36 k-points): 3 s (bands at 101 k-points) and 9 s (bands at 53 k-points) on 16 vCPUs.", "r²SCAN+rVV10 single point with band energies (10 atoms, 36 k-points, bands at 15 k-points): 21 s on 4 vCPUs (Intel Xeon).", "Together these used 16 vCPU-minutes."]}}